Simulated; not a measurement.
{"formula": "SrAuSi2", "space_group": "P2_1/m", "property": "Bader charges", "method": {"name": "r²SCAN, with Bader's analysis of the density", "program": "our DFT code", "known_error": "In our tests on over 100 crystals, our DFT code's and VASP's mean charges of an element differed by 0.01 e in the median, and by about 0.3 e at most, in perchlorates, where our DFT code's match a calculation with all the electrons."}, "notes": ["Sites are numbered by element in the order of the structure's list, and are given only where an element's atoms differ by 0.05 e or more.", "A Bader charge is not an oxidation state: in a salt it's usually smaller, and in an alloy it also counts how the atoms share the space.", "Our own script averages the atoms' charges, and gives any maximum of the density on a bond between two like atoms of a non-metal or metalloid to those atoms.", "Electrons between the atoms, as in an electride, count as an atom's unless the density has a maximum there.", "The values leave out spin–orbit coupling."], "structure": {"cell": {"a": 4.502, "b": 4.034, "c": 9.429, "beta": 100.84}, "sites": [["Sr", "2e", 0.0793, 0.25, 0.2015], ["Au", "2e", 0.3832, 0.25, 0.6608], ["Si", "2e", 0.467, 0.25, 0.9307], ["Si", "2e", 0.8173, 0.25, 0.5116]], "relaxed_in": "r²SCAN", "starting_structure": "a calculated one from the Alexandria database"}, "values": {"mean_charges_e": {"Sr": 1.39, "Au": -1.03, "Si": -0.18}, "charges_of_unlike_sites_e": {"Si1": -0.5, "Si2": 0.14}, "mean_basin_volumes_Å3": {"Sr": 18.1, "Au": 25.2, "Si": 20.4}}, "ground_state": {"method": "r²SCAN", "program": "our DFT code", "energy_above_hull_meV_per_atom": 87, "magnetic_order": "none"}, "run_times": {"this_property": ["Our DFT code, r²SCAN single point with Bader charges (8 atoms, 528 k-points): 12 s on 16 vCPUs (AMD EPYC)."]}}